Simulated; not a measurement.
{"material": "WIr₃ on AlGaN₂(000-1)", "family": "contacts to nitride semiconductors", "design": {"semiconductor": "AlGaN2", "face": "(000-1)", "contact": "WIr3"}, "name": "WIr₃ on AlGaN₂(000-1)", "semiconductor": "AlGaN2", "semiconductor_face": "(000-1)", "contact": "WIr3", "contact_structure": "relaxed from COD 1538094", "contact_space_group": "P6_3/mmc", "spin": "none, so any magnetic order is left out", "terminating_element": null, "segregated_element": null, "method": "Periodic cells of alternating semiconductor and contact, each with two interfaces and its own orientation of the contact, which takes the strain. The learned potential PET-MAD chose each cell's endings and arrangement. Our DFT code then relaxed all but the semiconductor's middle in r²SCAN (PAW, 480 eV). A barrier joins r²SCAN's Fermi level to the bulk's HSE06 band edges through the electrostatic potential in that middle, with spin–orbit coupling in the valence edge. It is the named face's, and the interface energy is the mean of that face's and the opposite one's. The interface energy is against the bulk semiconductor and the strained contact, whose strain energy is the learned potential's, at the chemical potentials given, which are in the middle of any range that is left free, and against the pure element for any added atoms. That with no reservoir has each cell at the potentials that favour it least, of those that the two crystals allow with the difference between the two mixed elements held as given. A relaxation has settled once its forces are under 0.12 eV/Å and the next step promises under 0.03 eV, or once they are under 0.35 eV/Å and two steps have gained under 0.03 eV.", "check_against_measurements": {"summary": "This method failed its comparison with measurements on such contacts. Against published electron barriers of 13 contacts on GaN and AlN, it was 1.16 eV off (root mean square), though studies of n-type and p-type layers differ by more than that among themselves. Within one study, the difference between two contacts was 1.00 eV off, which is worse than the 0.42 eV of predicting none. AlGaN₂, BN, most compounds and interface energies are unchecked. That comparison came before the search was made to favour stoichiometric faces, and a rerun of most of its cases was still worse than predicting none. The calculated gaps of GaN and AlN are 3.15 and 5.61 eV, against a measured 3.43 (Liu et al., MRS Proceedings) and 6.02 (Physical Review B 82, 075208, 2010). So these values are this method's, and aren't known to be a real contact's.", "properties": {}}, "notes": ["with one cell, the barrier is that of the arrangement found, and another search could give a different one", "across this face the ordered alloy is a stack of pure planes, and each face is tried with only three of its four endings, so which parent compound's layer the contact meets, and a surplus of up to a plane, needn't be a preference", "on this polar face the barrier is rough, as the potential's slope in the semiconductor's middle is followed in a straight line to the face", "every interface is clean and at 0 K; the search lets the outer 3 to 4 Å of each crystal mix, which for a reactive metal can take up most or all of the contact, as that may be only 11 Å thick", "the search is short and can miss the lowest arrangement, and the barriers have no image lowering or band bending", "the k-mesh is shifted to leave out the zone's centre, so states at a band's very edge aren't sampled; a negative barrier means that the Fermi level lies in the band, and its size is rough", "VASP supplied the band edges' small steps from the k-mesh to the true extrema, and the spin–orbit shift", "the two mixed elements' chemical potentials differ as the energies of formation of AlN and GaN do, or as nearly as the contact allows", "in choosing the cells, any more or less N than a stoichiometric face has was priced at whichever end of the semiconductor's range of chemical potentials favours it least", "AlGaN₂ is an ordered crystal, which stands for the alloy with equal parts", "the search could add or remove outer atoms, so the element that meets the contact needn't be the one that usually ends this face"], "electron_barrier_eV": 1.9, "hole_barrier_eV": 2.28, "hse06_band_gap_eV": 4.18, "interface_energy_J_per_m2": 2.62, "interface_energy_with_no_reservoir_J_per_m2": 2.62, "values_are": "means over the cells", "cells_without_a_result": 0, "barrier_standard_error_eV": 0.27, "barrier_standard_error_is": "from the 0.27 eV by which such a contact's cells usually scatter", "chemical_potentials_against_the_elements_eV": {"Al": -2.6, "Ga": -0.65, "N": -0.65, "W": -0.73, "Ir": -0.24}, "cells": [{"contact_face": "(0001)", "contact_strains_percent": [-1.1, -1.1], "area_angstrom2": 25.7, "formula": "Al15Ga12Ir18N27W6", "electron_barrier_eV": 1.9, "hole_barrier_eV": 2.28, "interface_energy_J_per_m2": 2.62, "rough_electron_barrier_at_the_opposite_face_eV": 2.21, "k_mesh": [6, 6, 1], "largest_force_eV_per_angstrom": 0.106, "relaxation_settled": true, "thickest_mixed_layer_angstrom": 0.0, "contact_atoms": 24, "contact_atoms_over_3.6_angstrom_from_the_semiconductors": 16, "structure_from_the_learned_potential": {"lattice_angstrom": [[4.718, 2.724, 0.0], [-4.718, 2.724, 0.0], [2.686, -0.527, 36.54]], "species": ["W", "Ir", "Ir", "Ir", "Ir", "Ir", "Ir", "W", "N", "Al", "Al", "Al", "N", "N", "Ga", "Ga", "N", "N", "N", "Ga", "Al", "Al", "Al", "N", "N", "N", "Ga", "Ga", "Ga", "N", "N", "N", "Al", "Al", "Al", "N", "N", "N", "Ga", "Ga", "Ga", "N", "N", "N", "Al", "Al", "Al", "N", "N", "N", "Ga", "Ga", "Ga", "N", "N", "N", "Al", "Al", "Al", "N", "N", "N", "Ir", "W", "Ir", "Ir", "Ir", "Ir", "Ir", "W", "Ir", "Ir", "Ir", "W", "Ir", "Ir", "Ir", "W"], "cartesian_positions_angstrom": [[1.583, 0.892, -15.1], [-0.781, 2.254, -15.147], [-0.771, 4.977, -15.148], [1.576, 3.606, -15.145], [0.02, 0.884, -12.939], [-2.35, 2.266, -12.937], [2.359, 2.246, -12.935], [0.008, 3.617, -12.976], [0.001, 3.628, -10.03], [0.018, 0.046, -10.514], [1.609, 2.683, -10.515], [-1.623, 2.713, -10.516], [-1.572, 0.906, -9.878], [1.574, 0.906, -9.835], [3.146, 3.631, -7.923], [1.573, 0.907, -7.903], [1.563, 2.733, -7.281], [-1.559, 2.726, -7.28], [-0.004, -0.014, -7.28], [-0.0, 3.631, -7.959], [-1.567, 2.725, -5.378], [-0.001, -0.006, -5.378], [1.57, 2.728, -5.378], [-3.145, 3.631, -4.817], [-1.572, 0.907, -4.813], [0.0, 3.631, -4.807], [-3.145, 3.632, -2.846], [-1.573, 0.908, -2.846], [0.0, 3.632, -2.846], [-1.573, 2.724, -2.178], [0.0, 0.0, -2.178], [1.573, 2.724, -2.178], [-1.573, 2.724, -0.286], [0.0, 0.0, -0.286], [1.573, 2.724, -0.286], [-3.145, 3.632, 0.286], [-1.573, 0.908, 0.286], [0.0, 3.632, 0.286], [-3.145, 3.632, 2.252], [-1.573, 0.908, 2.252], [0.0, 3.632, 2.252], [-1.573, 2.724, 2.919], [0.0, 0.0, 2.919], [1.573, 2.724, 2.919], [-1.572, 2.726, 4.813], [0.003, -0.0, 4.805], [1.574, 2.724, 4.806], [-3.149, 3.634, 5.396], [-1.57, 0.903, 5.385], [0.003, 3.634, 5.39], [0.008, 3.636, 7.346], [3.149, 3.62, 7.336], [1.564, 0.921, 7.356], [-1.576, 2.714, 7.978], [-0.003, 5.444, 8.048], [1.579, 2.743, 8.036], [-1.599, 2.707, 9.837], [0.022, 5.427, 9.941], [1.585, 2.718, 9.94], [1.604, 0.926, 10.397], [-1.548, 0.927, 10.519], [-0.055, 3.558, 10.472], [1.86, 1.584, 12.498], [-0.355, 3.197, 12.476], [-0.556, 0.405, 12.577], [-2.756, 1.65, 12.614], [0.351, 1.742, 14.708], [0.348, 4.485, 14.677], [-2.002, 3.098, 14.733], [2.68, 3.057, 14.771], [-2.812, 1.726, 16.953], [1.9, 1.711, 16.961], [-0.446, 0.357, 16.954], [-0.445, 3.09, 16.956], [0.345, 4.451, 19.172], [0.336, 1.721, 19.177], [-2.025, 3.091, 19.178], [2.697, 3.087, 19.165]]}, "structure_relaxed_in_r2scan": {"lattice_angstrom": [[4.718, 2.724, 0.0], [-4.718, 2.724, 0.0], [2.699, -0.566, 36.506]], "species": ["W", "Ir", "Ir", "Ir", "Ir", "Ir", "Ir", "W", "N", "Al", "Al", "Al", "N", "N", "Ga", "Ga", "N", "N", "N", "Ga", "Al", "Al", "Al", "N", "N", "N", "Ga", "Ga", "Ga", "N", "N", "N", "Al", "Al", "Al", "N", "N", "N", "Ga", "Ga", "Ga", "N", "N", "N", "Al", "Al", "Al", "N", "N", "N", "Ga", "Ga", "Ga", "N", "N", "N", "Al", "Al", "Al", "N", "N", "N", "Ir", "W", "Ir", "Ir", "Ir", "Ir", "Ir", "W", "Ir", "Ir", "Ir", "W", "Ir", "Ir", "Ir", "W"], "cartesian_positions_angstrom": [[1.587, 0.914, -15.05], [-0.769, 2.276, -15.157], [-0.78, 5.0, -15.152], [1.581, 3.643, -15.152], [0.009, 0.875, -12.956], [-2.316, 2.294, -12.955], [2.334, 2.299, -12.952], [0.005, 3.634, -12.93], [0.002, 3.628, -10.048], [0.012, 0.065, -10.516], [1.628, 2.675, -10.516], [-1.637, 2.696, -10.515], [-1.571, 0.904, -9.852], [1.573, 0.904, -9.827], [3.146, 3.63, -7.925], [1.573, 0.906, -7.912], [1.558, 2.734, -7.274], [-1.554, 2.73, -7.274], [-0.002, -0.022, -7.274], [0.001, 3.63, -7.988], [-1.565, 2.726, -5.384], [-0.001, -0.009, -5.384], [1.567, 2.728, -5.384], [-3.145, 3.631, -4.81], [-1.572, 0.907, -4.808], [0.0, 3.631, -4.796], [-3.145, 3.632, -2.846], [-1.573, 0.908, -2.846], [0.0, 3.632, -2.846], [-1.573, 2.724, -2.178], [0.0, 0.0, -2.178], [1.573, 2.724, -2.178], [-1.573, 2.724, -0.286], [0.0, 0.0, -0.286], [1.573, 2.724, -0.286], [-3.145, 3.632, 0.286], [-1.573, 0.908, 0.286], [0.0, 3.632, 0.286], [-3.145, 3.632, 2.252], [-1.573, 0.908, 2.252], [0.0, 3.632, 2.252], [-1.573, 2.724, 2.919], [0.0, 0.0, 2.919], [1.573, 2.724, 2.919], [-1.576, 2.728, 4.817], [-0.002, 0.002, 4.809], [1.57, 2.726, 4.812], [-3.153, 3.636, 5.391], [-1.573, 0.907, 5.38], [-0.001, 3.638, 5.384], [-0.001, 3.642, 7.346], [3.144, 3.627, 7.338], [1.556, 0.923, 7.359], [-1.582, 2.721, 7.97], [-0.01, 5.448, 8.038], [1.57, 2.747, 8.015], [-1.611, 2.718, 9.846], [-0.0, 5.444, 9.948], [1.572, 2.726, 9.927], [1.592, 0.94, 10.387], [-1.576, 0.94, 10.502], [-0.06, 3.566, 10.46], [1.868, 1.564, 12.51], [-0.324, 3.202, 12.491], [-0.534, 0.384, 12.604], [-2.731, 1.634, 12.622], [0.367, 1.734, 14.726], [0.365, 4.463, 14.686], [-1.989, 3.088, 14.742], [2.691, 3.044, 14.739], [-2.798, 1.71, 16.948], [1.919, 1.703, 16.953], [-0.434, 0.35, 16.95], [-0.427, 3.08, 16.953], [0.359, 4.441, 19.162], [0.356, 1.709, 19.16], [-2.011, 3.076, 19.155], [2.71, 3.077, 19.179]]}}], "run_times": ["structure search with the learned potential PET-MAD (78 atoms): 473 s on 16 vCPUs (Intel Xeon).", "r²SCAN relaxation in our DFT code (78 atoms): 142 s on 16 vCPUs (AMD EPYC).", "r²SCAN single point in our DFT code (78 atoms): 259 s on 16 vCPUs (AMD EPYC)."]}